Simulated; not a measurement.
{"material": "amorphous Nb₀.₆Dy₀.₄O₂.₁ on 4H-SiC", "family": "amorphous insulators on GaN and silicon carbide", "design": {"channel": "4H-SiC", "host": "Nb", "guest": "Dy", "share": 0.4, "nitrogen": 0}, "what": "one periodic stack of amorphous Nb₀.₆Dy₀.₄O₂.₁ and 4H-SiC(0001), with two interfaces", "formula": "Dy12Nb18C120H24O75Si120", "method": "Quenched from the melt with the learned potential PET-MAD, and partly relaxed in r²SCAN (our DFT code) with the channel's inner planes held. The barriers use this stack's line-up, HSE06 edges for the channel, and dielectric-dependent PBE0 edges for the vibrating glass. The channel is two mirrored halves, whose backs are capped with hydrogen and face each other across a gap.", "check_against_measurements": {"summary": "Barriers for holes were compared with 18 photoemission values from three groups, mostly of simple oxides on GaN. A change of insulator within one group's values was 0.63 eV off, against 1.03 eV for predicting no change, but among the metal oxides alone it was hardly better than predicting no change. Barriers for electrons failed the same check (1.6 eV off, no better than no change), and oxynitrides, the interface's own dipole and the other properties are unchecked.", "properties": {"barrier for holes": {"bar": "missed, with an error in a change of 0.63 eV, where 0.5 was allowed and predicting no change gives 1.03", "least_change_taken_as_resolved": "0.65 eV"}}, "failed": {"barrier for electrons": "an error in a change of 1.63 eV, against a bar of 0.50 and 1.60 for predicting no change"}}, "known_limit": "Against 12 measured cases on GaN and SiC, ten of this method's conduction edges were within about 0.8 eV, as often high as low. MgO's was about 3 eV too low, and that of an oxide of Al and Ti 1.5 eV too high. So a change in the barrier for electrons between insulators was no better than predicting none. Where our DFT code holds a lanthanide's 4f shell in the core, it uses pslibrary's PAW files with an added f projector. That projector was set by agreement with VASP, so a repeat in VASP isn't wholly independent.", "caveats": ["The learned potential treated Dy as Y. DFT has Dy with its 4f shell in the core, so the edges leave out any 4f levels.", "By our own rule, a cell is partly crystallised if its cations' strongest Bragg peak is over half a perfect crystal's. Glassy ones have 0.15 to 0.4 of it, and some lie between.", "The hybrid's gaps of these glasses can miss those of real films by about 2 eV either way. Silica's is 9.9 eV against a measured 8.9 (Afanas'ev and Stesmans, 2000), and MgO's barriers on GaN are 2.3 eV for holes and 0.1 for electrons, against a measured 1.2 and 2.8 (Supardan and colleagues, 2019)."], "quench_ps": 14.1, "partly_crystallised": false, "strongest_bragg_peak_of_the_cations": 0.343, "barriers_ev": {"electrons": -0.026, "holes": 2.096}, "r2scan_gap_at_one_k_point_ev": 2.239, "largest_force_left_ev_angstrom": 0.325, "structure_from_learned_potential": {"lattice_angstrom": [[9.228, 5.328, 0.0], [-9.228, 5.328, 0.0], [0.0, 0.0, 44.939]], "sites_fractional": [["Si", 0.9965, 0.504, 0.6118], ["Si", 0.165, 0.8362, 0.6086], ["Si", 0.0051, 0.006, 0.6096], ["Si", 0.1664, 0.3364, 0.6102], ["Si", 0.3293, 0.6627, 0.6098], ["Si", 0.3348, 0.1691, 0.6099], ["Si", 0.4975, 0.5026, 0.6097], ["Si", 0.6656, 0.8359, 0.6092], ["Si", 0.4995, 0.9978, 0.6107], ["Si", 0.6595, 0.3269, 0.6111], ["Si", 0.8316, 0.6691, 0.6086], ["Si", 0.8306, 0.1667, 0.6119], ["C", 0.1637, 0.6671, 0.5963], ["C", 0.3343, 0.0016, 0.5962], ["C", 0.1696, 0.1716, 0.5956], ["C", 0.331, 0.4994, 0.595], ["C", 0.4968, 0.8317, 0.596], ["C", 0.4996, 0.3357, 0.5962], ["C", 0.6651, 0.6687, 0.5959], ["C", 0.8347, 0.0025, 0.5967], ["C", 0.6648, 0.1645, 0.5962], ["C", 0.8285, 0.4977, 0.597], ["C", 0.9992, 0.8364, 0.595], ["C", 0.998, 0.3362, 0.5976], ["Si", 0.1659, 0.6662, 0.5541], ["Si", 0.3338, 0.0004, 0.554], ["Si", 0.1675, 0.1679, 0.5538], ["Si", 0.3327, 0.4995, 0.5536], ["Si", 0.4992, 0.8331, 0.554], ["Si", 0.4999, 0.3337, 0.5541], ["Si", 0.6662, 0.667, 0.5538], ["Si", 0.8337, 0.0007, 0.5542], ["Si", 0.6665, 0.1663, 0.5543], ["Si", 0.8324, 0.4988, 0.5544], ["Si", 0.9999, 0.8341, 0.5535], ["Si", 0.9995, 0.3341, 0.5547], ["C", 0.1667, 0.5, 0.5399], ["C", 0.3333, 0.8333, 0.5399], ["C", 0.1667, 1.0, 0.5399], ["C", 0.3333, 0.3333, 0.5399], ["C", 0.5, 0.6667, 0.5399], ["C", 0.5, 0.1667, 0.5399], ["C", 0.6667, 0.5, 0.5399], ["C", 0.8333, 0.8333, 0.5399], ["C", 0.6667, 1.0, 0.5399], ["C", 0.8333, 0.3333, 0.5399], ["C", 0.0, 0.6667, 0.5399], ["C", 0.0, 0.1667, 0.5399], ["Si", 0.1667, 0.5, 0.4977], ["Si", 0.3333, 0.8333, 0.4977], ["Si", 0.1667, 1.0, 0.4977], ["Si", 0.3333, 0.3333, 0.4977], ["Si", 0.5, 0.6667, 0.4977], ["Si", 0.5, 0.1667, 0.4977], ["Si", 0.6667, 0.5, 0.4977], ["Si", 0.8333, 0.8333, 0.4977], ["Si", 0.6667, 1.0, 0.4977], ["Si", 0.8333, 0.3333, 0.4977], ["Si", 0.0, 0.6667, 0.4977], ["Si", 0.0, 0.1667, 0.4977], ["C", 0.1667, 0.6667, 0.4837], ["C", 0.3333, 0.0, 0.4837], ["C", 0.1667, 0.1667, 0.4837], ["C", 0.3333, 0.5, 0.4837], ["C", 0.5, 0.8333, 0.4837], ["C", 0.5, 0.3333, 0.4837], ["C", 0.6667, 0.6667, 0.4837], ["C", 0.8333, 0.0, 0.4837], ["C", 0.6667, 0.1667, 0.4837], ["C", 0.8333, 0.5, 0.4837], ["C", 0.0, 0.8333, 0.4837], ["C", 0.0, 0.3333, 0.4837], ["Si", 0.1667, 0.6667, 0.4417], ["Si", 0.3333, 0.0, 0.4417], ["Si", 0.1667, 0.1667, 0.4417], ["Si", 0.3333, 0.5, 0.4417], ["Si", 0.5, 0.8333, 0.4417], ["Si", 0.5, 0.3333, 0.4417], ["Si", 0.6667, 0.6667, 0.4417], ["Si", 0.8333, 0.0, 0.4417], ["Si", 0.6667, 0.1667, 0.4417], ["Si", 0.8333, 0.5, 0.4417], ["Si", 0.0, 0.8333, 0.4417], ["Si", 0.0, 0.3333, 0.4417], ["C", 1.0, 0.5, 0.4278], ["C", 0.1667, 0.8333, 0.4278], ["C", 0.0, 0.0, 0.4278], ["C", 0.1667, 0.3333, 0.4278], ["C", 0.3333, 0.6667, 0.4278], ["C", 0.3333, 0.1667, 0.4278], ["C", 0.5, 0.5, 0.4278], ["C", 0.6667, 0.8333, 0.4278], ["C", 0.5, 1.0, 0.4278], ["C", 0.6667, 0.3333, 0.4278], ["C", 0.8333, 0.6667, 0.4278], ["C", 0.8333, 0.1667, 0.4278], ["Si", 1.0, 0.5, 0.3857], ["Si", 0.1667, 0.8333, 0.3857], ["Si", 0.0, 0.0, 0.3857], ["Si", 0.1667, 0.3333, 0.3857], ["Si", 0.3333, 0.6667, 0.3857], ["Si", 0.3333, 0.1667, 0.3857], ["Si", 0.5, 0.5, 0.3857], ["Si", 0.6667, 0.8333, 0.3857], ["Si", 0.5, 1.0, 0.3857], ["Si", 0.6667, 0.3333, 0.3857], ["Si", 0.8333, 0.6667, 0.3857], ["Si", 0.8333, 0.1667, 0.3857], ["C", 0.1667, 0.6667, 0.3717], ["C", 0.3333, 0.0, 0.3717], ["C", 0.1667, 0.1667, 0.3717], ["C", 0.3333, 0.5, 0.3717], ["C", 0.5, 0.8333, 0.3717], ["C", 0.5, 0.3333, 0.3717], ["C", 0.6667, 0.6667, 0.3717], ["C", 0.8333, 0.0, 0.3717], ["C", 0.6667, 0.1667, 0.3717], ["C", 0.8333, 0.5, 0.3717], ["C", 0.0, 0.8333, 0.3717], ["C", 0.0, 0.3333, 0.3717], ["H", 0.1667, 0.6667, 0.3478], ["H", 0.3333, 0.0, 0.3478], ["H", 0.1667, 0.1667, 0.3478], ["H", 0.3333, 0.5, 0.3478], ["H", 0.5, 0.8333, 0.3478], ["H", 0.5, 0.3333, 0.3478], ["H", 0.6667, 0.6667, 0.3478], ["H", 0.8333, 0.0, 0.3478], ["H", 0.6667, 0.1667, 0.3478], ["H", 0.8333, 0.5, 0.3478], ["H", 0.0, 0.8333, 0.3478], ["H", 0.0, 0.3333, 0.3478], ["Si", 0.0037, 0.5068, 0.0], ["Si", 0.172, 0.8376, 0.0001], ["Si", 0.0019, 0.0036, 0.999], ["Si", 0.1682, 0.3337, 0.9999], ["Si", 0.3341, 0.6675, 0.0006], ["Si", 0.3351, 0.1697, 0.9995], ["Si", 0.501, 0.5028, 0.9995], ["Si", 0.6663, 0.8348, 0.9997], ["Si", 0.5019, 0.0046, 0.9997], ["Si", 0.6671, 0.337, 0.9986], ["Si", 0.8355, 0.6712, 0.0001], ["Si", 0.8319, 0.1684, 0.9998], ["C", 0.1687, 0.6702, 0.0144], ["C", 0.3357, 0.0039, 0.0139], ["C", 0.1681, 0.1677, 0.0138], ["C", 0.3334, 0.5011, 0.0139], ["C", 0.4998, 0.8363, 0.0134], ["C", 0.501, 0.335, 0.0135], ["C", 0.6679, 0.6689, 0.0141], ["C", 0.8351, 0.0029, 0.0135], ["C", 0.6671, 0.1705, 0.0137], ["C", 0.8344, 0.5022, 0.0133], ["C", 0.0039, 0.8376, 0.0133], ["C", 0.0011, 0.3367, 0.0127], ["Si", 0.1669, 0.6673, 0.0562], ["Si", 0.3338, 0.0008, 0.0559], ["Si", 0.1669, 0.1666, 0.0559], ["Si", 0.3334, 0.5, 0.0559], ["Si", 0.5, 0.8339, 0.0558], ["Si", 0.5003, 0.3334, 0.0556], ["Si", 0.6668, 0.6669, 0.0558], ["Si", 0.8338, 0.0004, 0.0557], ["Si", 0.6665, 0.1674, 0.0558], ["Si", 0.8331, 0.5, 0.0557], ["Si", 0.0007, 0.8343, 0.0557], ["Si", 0.0001, 0.3339, 0.0556], ["C", 0.1667, 0.5, 0.0699], ["C", 0.3333, 0.8333, 0.0699], ["C", 0.1667, 1.0, 0.0699], ["C", 0.3333, 0.3333, 0.0699], ["C", 0.5, 0.6667, 0.0699], ["C", 0.5, 0.1667, 0.0699], ["C", 0.6667, 0.5, 0.0699], ["C", 0.8333, 0.8333, 0.0699], ["C", 0.6667, 1.0, 0.0699], ["C", 0.8333, 0.3333, 0.0699], ["C", 0.0, 0.6667, 0.0699], ["C", 0.0, 0.1667, 0.0699], ["Si", 0.1667, 0.5, 0.1121], ["Si", 0.3333, 0.8333, 0.1121], ["Si", 0.1667, 1.0, 0.1121], ["Si", 0.3333, 0.3333, 0.1121], ["Si", 0.5, 0.6667, 0.1121], ["Si", 0.5, 0.1667, 0.1121], ["Si", 0.6667, 0.5, 0.1121], ["Si", 0.8333, 0.8333, 0.1121], ["Si", 0.6667, 1.0, 0.1121], ["Si", 0.8333, 0.3333, 0.1121], ["Si", 0.0, 0.6667, 0.1121], ["Si", 0.0, 0.1667, 0.1121], ["C", 0.1667, 0.6667, 0.1261], ["C", 0.3333, 0.0, 0.1261], ["C", 0.1667, 0.1667, 0.1261], ["C", 0.3333, 0.5, 0.1261], ["C", 0.5, 0.8333, 0.1261], ["C", 0.5, 0.3333, 0.1261], ["C", 0.6667, 0.6667, 0.1261], ["C", 0.8333, 0.0, 0.1261], ["C", 0.6667, 0.1667, 0.1261], ["C", 0.8333, 0.5, 0.1261], ["C", 0.0, 0.8333, 0.1261], ["C", 0.0, 0.3333, 0.1261], ["Si", 0.1667, 0.6667, 0.1681], ["Si", 0.3333, 0.0, 0.1681], ["Si", 0.1667, 0.1667, 0.1681], ["Si", 0.3333, 0.5, 0.1681], ["Si", 0.5, 0.8333, 0.1681], ["Si", 0.5, 0.3333, 0.1681], ["Si", 0.6667, 0.6667, 0.1681], ["Si", 0.8333, 0.0, 0.1681], ["Si", 0.6667, 0.1667, 0.1681], ["Si", 0.8333, 0.5, 0.1681], ["Si", 0.0, 0.8333, 0.1681], ["Si", 0.0, 0.3333, 0.1681], ["C", 1.0, 0.5, 0.182], ["C", 0.1667, 0.8333, 0.182], ["C", 0.0, 0.0, 0.182], ["C", 0.1667, 0.3333, 0.182], ["C", 0.3333, 0.6667, 0.182], ["C", 0.3333, 0.1667, 0.182], ["C", 0.5, 0.5, 0.182], ["C", 0.6667, 0.8333, 0.182], ["C", 0.5, 1.0, 0.182], ["C", 0.6667, 0.3333, 0.182], ["C", 0.8333, 0.6667, 0.182], ["C", 0.8333, 0.1667, 0.182], ["Si", 1.0, 0.5, 0.2241], ["Si", 0.1667, 0.8333, 0.2241], ["Si", 0.0, 0.0, 0.2241], ["Si", 0.1667, 0.3333, 0.2241], ["Si", 0.3333, 0.6667, 0.2241], ["Si", 0.3333, 0.1667, 0.2241], ["Si", 0.5, 0.5, 0.2241], ["Si", 0.6667, 0.8333, 0.2241], ["Si", 0.5, 1.0, 0.2241], ["Si", 0.6667, 0.3333, 0.2241], ["Si", 0.8333, 0.6667, 0.2241], ["Si", 0.8333, 0.1667, 0.2241], ["C", 0.1667, 0.6667, 0.2381], ["C", 0.3333, 0.0, 0.2381], ["C", 0.1667, 0.1667, 0.2381], ["C", 0.3333, 0.5, 0.2381], ["C", 0.5, 0.8333, 0.2381], ["C", 0.5, 0.3333, 0.2381], ["C", 0.6667, 0.6667, 0.2381], ["C", 0.8333, 0.0, 0.2381], ["C", 0.6667, 0.1667, 0.2381], ["C", 0.8333, 0.5, 0.2381], ["C", 0.0, 0.8333, 0.2381], ["C", 0.0, 0.3333, 0.2381], ["H", 0.1667, 0.6667, 0.262], ["H", 0.3333, 0.0, 0.262], ["H", 0.1667, 0.1667, 0.262], ["H", 0.3333, 0.5, 0.262], ["H", 0.5, 0.8333, 0.262], ["H", 0.5, 0.3333, 0.262], ["H", 0.6667, 0.6667, 0.262], ["H", 0.8333, 0.0, 0.262], ["H", 0.6667, 0.1667, 0.262], ["H", 0.8333, 0.5, 0.262], ["H", 0.0, 0.8333, 0.262], ["H", 0.0, 0.3333, 0.262], ["Dy", 0.6784, 0.6925, 0.8642], ["O", 0.845, 0.6772, 0.6446], ["O", 0.5845, 0.0354, 0.7955], ["O", 0.1489, 0.8308, 0.6451], ["O", 0.1883, 0.0248, 0.9152], ["Dy", 0.7507, 0.4617, 0.7379], ["O", 0.6787, 0.9982, 0.9116], ["O", 0.196, 0.8436, 0.9633], ["O", 0.7526, 0.2353, 0.8441], ["Nb", 0.5969, 0.8871, 0.6817], ["O", 0.2983, 0.3244, 0.9082], ["O", 0.4653, 0.36, 0.7611], ["O", 0.1986, 0.8412, 0.86], ["O", 0.145, 0.5087, 0.9102], ["Nb", 0.3462, 0.5099, 0.6746], ["O", 0.6967, 0.5874, 0.9114], ["O", 0.7265, 0.6675, 0.749], ["O", 0.5309, 0.7742, 0.7693], ["O", 0.3226, 0.3361, 0.6896], ["O", 0.9909, 0.8959, 0.7525], ["O", 0.174, 0.5038, 0.7678], ["O", 0.6042, 0.2921, 0.7056], ["O", 0.6318, 0.2956, 0.6471], ["Nb", 0.8547, 0.814, 0.7221], ["O", 0.8116, 0.3118, 0.9085], ["O", 0.8149, 0.1667, 0.9636], ["O", 0.9988, 0.1721, 0.9109], ["O", 0.9919, 0.5212, 0.6493], ["Nb", 0.1101, 0.5651, 0.7344], ["Dy", 0.9097, 0.7094, 0.7946], ["Nb", 0.4253, 0.8574, 0.7791], ["Nb", 0.1874, 0.6533, 0.9348], ["O", 0.5026, 0.0207, 0.9628], ["Nb", 0.3467, 0.4317, 0.8565], ["O", 0.5262, 0.4349, 0.8601], ["Nb", 0.7202, 0.057, 0.8271], ["O", 0.4954, 0.4969, 0.964], ["O", 0.1683, 0.3413, 0.6474], ["Dy", 0.9807, 0.3063, 0.8741], ["O", 0.0134, 0.5771, 0.8121], ["Dy", 0.8109, 0.8281, 0.9346], ["O", 0.5026, 0.9935, 0.6475], ["Dy", 0.1902, 0.8984, 0.7308], ["O", 0.5921, 0.89, 0.8475], ["O", 0.0442, 0.1642, 0.6986], ["Dy", 0.3571, 0.7633, 0.8626], ["O", 0.0339, 0.8961, 0.694], ["Dy", 0.842, 0.5157, 0.9315], ["O", 0.0163, 0.3117, 0.8174], ["Nb", 0.0153, 0.7824, 0.8738], ["Nb", 0.3628, 0.196, 0.7842], ["O", 0.3597, 0.4811, 0.8165], ["O", 0.9246, 0.4085, 0.7214], ["O", 0.1786, 0.1675, 0.7944], ["O", 0.6993, 0.6683, 0.8167], ["Dy", 0.5409, 0.5821, 0.782], ["Nb", 0.1689, 0.1291, 0.6779], ["O", 0.0171, 0.5316, 0.9631], ["Nb", 0.6851, 0.1416, 0.9314], ["O", 0.1285, 0.7029, 0.7002], ["O", 0.4688, 0.2321, 0.8174], ["Dy", 0.5059, 0.3858, 0.9272], ["Nb", 0.3317, 0.0019, 0.9331], ["O", 0.7554, 0.9084, 0.7061], ["O", 0.3168, 0.657, 0.964], ["O", 0.1895, 0.5224, 0.8535], ["O", 0.3108, 0.0796, 0.6985], ["O", 0.3308, 0.1634, 0.9621], ["O", 0.8524, 0.0321, 0.8007], ["O", 0.6699, 0.3431, 0.9615], ["O", 0.7434, 0.4731, 0.7865], ["O", 0.2956, 0.7761, 0.7457], ["O", 0.3209, 0.7444, 0.8114], ["O", 0.5536, 0.0229, 0.6996], ["O", 0.3271, 0.8333, 0.9135], ["O", 0.3395, 0.1649, 0.6466], ["O", 0.5017, 0.1532, 0.9155], ["O", 0.841, 0.6424, 0.702], ["O", 0.3395, 0.0199, 0.7686], ["O", 0.4847, 0.5109, 0.6457], ["Nb", 0.9995, 0.6997, 0.6708], ["O", 0.8933, 0.8554, 0.8875], ["O", 0.3208, 0.6407, 0.6456], ["Nb", 0.0235, 0.0927, 0.8244], ["O", 0.034, 0.6937, 0.91], ["O", 0.1677, 0.247, 0.8543], ["O", 0.1625, 0.3142, 0.9636], ["Dy", 0.6887, 0.3968, 0.8313], ["Nb", 0.5041, 0.1586, 0.6777], ["O", 0.004, 0.0078, 0.9619], ["O", 0.8855, 0.0857, 0.8548], ["O", 0.6598, 0.845, 0.6457], ["Nb", 0.1341, 0.5049, 0.8108], ["O", 0.6646, 0.8351, 0.9642], ["O", 0.446, 0.6198, 0.8759], ["O", 0.8445, 0.6795, 0.9639], ["O", 0.4756, 0.7011, 0.6948], ["O", 0.0024, 0.6462, 0.7526], ["Dy", 0.9782, 0.3173, 0.6804], ["O", 0.0367, 0.0301, 0.6453], ["Nb", 0.1449, 0.1853, 0.9319], ["O", 0.8649, 0.6205, 0.8551], ["O", 0.0093, 0.9122, 0.8301], ["O", 0.1885, 0.4929, 0.7012], ["O", 0.8292, 0.1686, 0.648]]}, "structure_after_r2scan": {"lattice_angstrom": [[9.228, 5.328, 0.0], [-9.228, 5.328, 0.0], [0.0, 0.0, 44.939]], "sites_fractional": [["Si", 0.9967, 0.4993, 0.6107], ["Si", 0.1645, 0.8314, 0.6088], ["Si", 0.0028, 0.001, 0.6091], ["Si", 0.1656, 0.3338, 0.6095], ["Si", 0.3327, 0.6605, 0.6117], ["Si", 0.3316, 0.1656, 0.6088], ["Si", 0.497, 0.4973, 0.609], ["Si", 0.6654, 0.8339, 0.6105], ["Si", 0.4984, 0.9999, 0.6096], ["Si", 0.6592, 0.3279, 0.6099], ["Si", 0.8322, 0.6663, 0.6094], ["Si", 0.8299, 0.1649, 0.6107], ["C", 0.1661, 0.6641, 0.5969], ["C", 0.3311, 0.9982, 0.5956], ["C", 0.1666, 0.168, 0.5954], ["C", 0.3316, 0.4979, 0.5952], ["C", 0.4975, 0.8314, 0.5971], ["C", 0.4974, 0.332, 0.5952], ["C", 0.6653, 0.6666, 0.5967], ["C", 0.8333, 0.999, 0.5967], ["C", 0.6649, 0.165, 0.5955], ["C", 0.8294, 0.4969, 0.5967], ["C", 0.9988, 0.8326, 0.5953], ["C", 0.9978, 0.3333, 0.5967], ["Si", 0.1668, 0.6658, 0.5543], ["Si", 0.3329, 0.9995, 0.5536], ["Si", 0.167, 0.1673, 0.5536], ["Si", 0.3328, 0.4996, 0.5537], ["Si", 0.4993, 0.8326, 0.5544], ["Si", 0.4994, 0.333, 0.5535], ["Si", 0.6665, 0.6669, 0.5541], ["Si", 0.8331, 0.9996, 0.5542], ["Si", 0.6664, 0.1663, 0.5539], ["Si", 0.8324, 0.4988, 0.5542], ["Si", 0.9998, 0.8333, 0.5536], ["Si", 0.9995, 0.3336, 0.5542], ["C", 0.1667, 0.5, 0.5399], ["C", 0.3333, 0.8333, 0.5399], ["C", 0.1667, 1.0, 0.5399], ["C", 0.3333, 0.3333, 0.5399], ["C", 0.5, 0.6667, 0.5399], ["C", 0.5, 0.1667, 0.5399], ["C", 0.6667, 0.5, 0.5399], ["C", 0.8333, 0.8333, 0.5399], ["C", 0.6667, 1.0, 0.5399], ["C", 0.8333, 0.3333, 0.5399], ["C", 0.0, 0.6667, 0.5399], ["C", 0.0, 0.1667, 0.5399], ["Si", 0.1667, 0.5, 0.4977], ["Si", 0.3333, 0.8333, 0.4977], ["Si", 0.1667, 1.0, 0.4977], ["Si", 0.3333, 0.3333, 0.4977], ["Si", 0.5, 0.6667, 0.4977], ["Si", 0.5, 0.1667, 0.4977], ["Si", 0.6667, 0.5, 0.4977], ["Si", 0.8333, 0.8333, 0.4977], ["Si", 0.6667, 1.0, 0.4977], ["Si", 0.8333, 0.3333, 0.4977], ["Si", 0.0, 0.6667, 0.4977], ["Si", 0.0, 0.1667, 0.4977], ["C", 0.1667, 0.6667, 0.4837], ["C", 0.3333, 0.0, 0.4837], ["C", 0.1667, 0.1667, 0.4837], ["C", 0.3333, 0.5, 0.4837], ["C", 0.5, 0.8333, 0.4837], ["C", 0.5, 0.3333, 0.4837], ["C", 0.6667, 0.6667, 0.4837], ["C", 0.8333, 0.0, 0.4837], ["C", 0.6667, 0.1667, 0.4837], ["C", 0.8333, 0.5, 0.4837], ["C", 0.0, 0.8333, 0.4837], ["C", 0.0, 0.3333, 0.4837], ["Si", 0.1667, 0.6667, 0.4417], ["Si", 0.3333, 0.0, 0.4417], ["Si", 0.1667, 0.1667, 0.4417], ["Si", 0.3333, 0.5, 0.4417], ["Si", 0.5, 0.8333, 0.4417], ["Si", 0.5, 0.3333, 0.4417], ["Si", 0.6667, 0.6667, 0.4417], ["Si", 0.8333, 0.0, 0.4417], ["Si", 0.6667, 0.1667, 0.4417], ["Si", 0.8333, 0.5, 0.4417], ["Si", 0.0, 0.8333, 0.4417], ["Si", 0.0, 0.3333, 0.4417], ["C", 1.0, 0.5, 0.4278], ["C", 0.1667, 0.8333, 0.4278], ["C", 0.0, 0.0, 0.4278], ["C", 0.1667, 0.3333, 0.4278], ["C", 0.3333, 0.6667, 0.4278], ["C", 0.3333, 0.1667, 0.4278], ["C", 0.5, 0.5, 0.4278], ["C", 0.6667, 0.8333, 0.4278], ["C", 0.5, 1.0, 0.4278], ["C", 0.6667, 0.3333, 0.4278], ["C", 0.8333, 0.6667, 0.4278], ["C", 0.8333, 0.1667, 0.4278], ["Si", 1.0, 0.5, 0.3857], ["Si", 0.1667, 0.8333, 0.3857], ["Si", 0.0, 0.0, 0.3857], ["Si", 0.1667, 0.3333, 0.3857], ["Si", 0.3333, 0.6667, 0.3857], ["Si", 0.3333, 0.1667, 0.3857], ["Si", 0.5, 0.5, 0.3857], ["Si", 0.6667, 0.8333, 0.3857], ["Si", 0.5, 1.0, 0.3857], ["Si", 0.6667, 0.3333, 0.3857], ["Si", 0.8333, 0.6667, 0.3857], ["Si", 0.8333, 0.1667, 0.3857], ["C", 0.1667, 0.6667, 0.3717], ["C", 0.3333, 0.0, 0.3717], ["C", 0.1667, 0.1667, 0.3717], ["C", 0.3333, 0.5, 0.3717], ["C", 0.5, 0.8333, 0.3717], ["C", 0.5, 0.3333, 0.3717], ["C", 0.6667, 0.6667, 0.3717], ["C", 0.8333, 0.0, 0.3717], ["C", 0.6667, 0.1667, 0.3717], ["C", 0.8333, 0.5, 0.3717], ["C", 0.0, 0.8333, 0.3717], ["C", 0.0, 0.3333, 0.3717], ["H", 0.1667, 0.6667, 0.3478], ["H", 0.3333, 0.0, 0.3478], ["H", 0.1667, 0.1667, 0.3478], ["H", 0.3333, 0.5, 0.3478], ["H", 0.5, 0.8333, 0.3478], ["H", 0.5, 0.3333, 0.3478], ["H", 0.6667, 0.6667, 0.3478], ["H", 0.8333, 0.0, 0.3478], ["H", 0.6667, 0.1667, 0.3478], ["H", 0.8333, 0.5, 0.3478], ["H", 0.0, 0.8333, 0.3478], ["H", 0.0, 0.3333, 0.3478], ["Si", 0.0036, 0.5039, 0.9999], ["Si", 0.1719, 0.8358, 0.0007], ["Si", 0.0013, 0.0003, 0.0], ["Si", 0.1673, 0.3312, 1.0], ["Si", 0.3348, 0.6663, 0.0013], ["Si", 0.3348, 0.168, 0.0], ["Si", 0.5, 0.5007, 0.9997], ["Si", 0.667, 0.8327, 0.9994], ["Si", 0.502, 0.0028, 0.0002], ["Si", 0.6673, 0.3349, 0.9989], ["Si", 0.8352, 0.6683, 0.9999], ["Si", 0.8314, 0.1661, 0.0002], ["C", 0.1683, 0.668, 0.0145], ["C", 0.3358, 0.0026, 0.0142], ["C", 0.1679, 0.1661, 0.014], ["C", 0.3326, 0.499, 0.014], ["C", 0.501, 0.8349, 0.0135], ["C", 0.5012, 0.3336, 0.0136], ["C", 0.6678, 0.6669, 0.0139], ["C", 0.8348, 0.001, 0.0137], ["C", 0.6672, 0.1688, 0.014], ["C", 0.8349, 0.5005, 0.0132], ["C", 0.0032, 0.8346, 0.0136], ["C", 0.0008, 0.3345, 0.0127], ["Si", 0.1666, 0.6667, 0.0563], ["Si", 0.3338, 0.0007, 0.0561], ["Si", 0.1669, 0.1664, 0.056], ["Si", 0.3331, 0.4995, 0.056], ["Si", 0.5003, 0.8337, 0.0558], ["Si", 0.5003, 0.3331, 0.0557], ["Si", 0.6668, 0.6665, 0.0557], ["Si", 0.8335, 1.0, 0.0557], ["Si", 0.6664, 0.1671, 0.0559], ["Si", 0.8332, 0.4997, 0.0556], ["Si", 0.0005, 0.8336, 0.0558], ["Si", 0.0001, 0.3336, 0.0556], ["C", 0.1667, 0.5, 0.0699], ["C", 0.3333, 0.8333, 0.0699], ["C", 0.1667, 1.0, 0.0699], ["C", 0.3333, 0.3333, 0.0699], ["C", 0.5, 0.6667, 0.0699], ["C", 0.5, 0.1667, 0.0699], ["C", 0.6667, 0.5, 0.0699], ["C", 0.8333, 0.8333, 0.0699], ["C", 0.6667, 1.0, 0.0699], ["C", 0.8333, 0.3333, 0.0699], ["C", 0.0, 0.6667, 0.0699], ["C", 0.0, 0.1667, 0.0699], ["Si", 0.1667, 0.5, 0.1121], ["Si", 0.3333, 0.8333, 0.1121], ["Si", 0.1667, 1.0, 0.1121], ["Si", 0.3333, 0.3333, 0.1121], ["Si", 0.5, 0.6667, 0.1121], ["Si", 0.5, 0.1667, 0.1121], ["Si", 0.6667, 0.5, 0.1121], ["Si", 0.8333, 0.8333, 0.1121], ["Si", 0.6667, 1.0, 0.1121], ["Si", 0.8333, 0.3333, 0.1121], ["Si", 0.0, 0.6667, 0.1121], ["Si", 0.0, 0.1667, 0.1121], ["C", 0.1667, 0.6667, 0.1261], ["C", 0.3333, 0.0, 0.1261], ["C", 0.1667, 0.1667, 0.1261], ["C", 0.3333, 0.5, 0.1261], ["C", 0.5, 0.8333, 0.1261], ["C", 0.5, 0.3333, 0.1261], ["C", 0.6667, 0.6667, 0.1261], ["C", 0.8333, 0.0, 0.1261], ["C", 0.6667, 0.1667, 0.1261], ["C", 0.8333, 0.5, 0.1261], ["C", 0.0, 0.8333, 0.1261], ["C", 0.0, 0.3333, 0.1261], ["Si", 0.1667, 0.6667, 0.1681], ["Si", 0.3333, 0.0, 0.1681], ["Si", 0.1667, 0.1667, 0.1681], ["Si", 0.3333, 0.5, 0.1681], ["Si", 0.5, 0.8333, 0.1681], ["Si", 0.5, 0.3333, 0.1681], ["Si", 0.6667, 0.6667, 0.1681], ["Si", 0.8333, 0.0, 0.1681], ["Si", 0.6667, 0.1667, 0.1681], ["Si", 0.8333, 0.5, 0.1681], ["Si", 0.0, 0.8333, 0.1681], ["Si", 0.0, 0.3333, 0.1681], ["C", 1.0, 0.5, 0.182], ["C", 0.1667, 0.8333, 0.182], ["C", 0.0, 0.0, 0.182], ["C", 0.1667, 0.3333, 0.182], ["C", 0.3333, 0.6667, 0.182], ["C", 0.3333, 0.1667, 0.182], ["C", 0.5, 0.5, 0.182], ["C", 0.6667, 0.8333, 0.182], ["C", 0.5, 1.0, 0.182], ["C", 0.6667, 0.3333, 0.182], ["C", 0.8333, 0.6667, 0.182], ["C", 0.8333, 0.1667, 0.182], ["Si", 1.0, 0.5, 0.2241], ["Si", 0.1667, 0.8333, 0.2241], ["Si", 0.0, 0.0, 0.2241], ["Si", 0.1667, 0.3333, 0.2241], ["Si", 0.3333, 0.6667, 0.2241], ["Si", 0.3333, 0.1667, 0.2241], ["Si", 0.5, 0.5, 0.2241], ["Si", 0.6667, 0.8333, 0.2241], ["Si", 0.5, 1.0, 0.2241], ["Si", 0.6667, 0.3333, 0.2241], ["Si", 0.8333, 0.6667, 0.2241], ["Si", 0.8333, 0.1667, 0.2241], ["C", 0.1667, 0.6667, 0.2381], ["C", 0.3333, 0.0, 0.2381], ["C", 0.1667, 0.1667, 0.2381], ["C", 0.3333, 0.5, 0.2381], ["C", 0.5, 0.8333, 0.2381], ["C", 0.5, 0.3333, 0.2381], ["C", 0.6667, 0.6667, 0.2381], ["C", 0.8333, 0.0, 0.2381], ["C", 0.6667, 0.1667, 0.2381], ["C", 0.8333, 0.5, 0.2381], ["C", 0.0, 0.8333, 0.2381], ["C", 0.0, 0.3333, 0.2381], ["H", 0.1667, 0.6667, 0.262], ["H", 0.3333, 0.0, 0.262], ["H", 0.1667, 0.1667, 0.262], ["H", 0.3333, 0.5, 0.262], ["H", 0.5, 0.8333, 0.262], ["H", 0.5, 0.3333, 0.262], ["H", 0.6667, 0.6667, 0.262], ["H", 0.8333, 0.0, 0.262], ["H", 0.6667, 0.1667, 0.262], ["H", 0.8333, 0.5, 0.262], ["H", 0.0, 0.8333, 0.262], ["H", 0.0, 0.3333, 0.262], ["Dy", 0.6649, 0.6395, 0.8669], ["O", 0.8486, 0.6698, 0.6457], ["O", 0.5629, 0.954, 0.7977], ["O", 0.1507, 0.8201, 0.6457], ["O", 0.1844, 0.0144, 0.9166], ["Dy", 0.755, 0.4177, 0.7368], ["O", 0.6782, 0.9955, 0.9112], ["O", 0.1983, 0.8425, 0.964], ["O", 0.7372, 0.175, 0.8447], ["Nb", 0.605, 0.8309, 0.6875], ["O", 0.2873, 0.3006, 0.9076], ["O", 0.4333, 0.2874, 0.7612], ["O", 0.1808, 0.7796, 0.8593], ["O", 0.1894, 0.545, 0.9072], ["Nb", 0.3466, 0.4807, 0.6743], ["O", 0.684, 0.571, 0.9134], ["O", 0.7391, 0.634, 0.7536], ["O", 0.5017, 0.6849, 0.7736], ["O", 0.3183, 0.3064, 0.6889], ["O", 0.0131, 0.8489, 0.7541], ["O", 0.1531, 0.4493, 0.7695], ["O", 0.6147, 0.2425, 0.7044], ["O", 0.6305, 0.3071, 0.6461], ["Nb", 0.8662, 0.7754, 0.7258], ["O", 0.8153, 0.3014, 0.9083], ["O", 0.8143, 0.1627, 0.9638], ["O", 0.9851, 0.1387, 0.9126], ["O", 0.9932, 0.5106, 0.6485], ["Nb", 0.1076, 0.5218, 0.7355], ["Dy", 0.901, 0.6567, 0.7935], ["Nb", 0.4065, 0.7785, 0.7823], ["Nb", 0.1914, 0.6572, 0.9365], ["O", 0.5027, 0.0182, 0.9633], ["Nb", 0.3382, 0.3641, 0.8587], ["O", 0.518, 0.3739, 0.865], ["Nb", 0.7003, 0.9892, 0.8303], ["O", 0.4899, 0.4919, 0.9643], ["O", 0.1662, 0.3383, 0.6465], ["Dy", 0.9489, 0.2461, 0.874], ["O", 0.961, 0.4896, 0.8159], ["Dy", 0.8178, 0.8252, 0.9345], ["O", 0.4981, 0.0121, 0.6461], ["Dy", 0.2169, 0.874, 0.7289], ["O", 0.5745, 0.8245, 0.8512], ["O", 0.043, 0.1401, 0.6981], ["Dy", 0.3249, 0.689, 0.8665], ["O", 0.0402, 0.8746, 0.6953], ["Dy", 0.8384, 0.5059, 0.9305], ["O", 0.0011, 0.2427, 0.8161], ["Nb", 0.004, 0.7419, 0.8737], ["Nb", 0.3496, 0.1356, 0.7873], ["O", 0.358, 0.4058, 0.8184], ["O", 0.9234, 0.3676, 0.7206], ["O", 0.1596, 0.097, 0.7969], ["O", 0.6956, 0.5891, 0.8208], ["Dy", 0.5389, 0.5036, 0.7844], ["Nb", 0.1589, 0.0923, 0.6783], ["O", 0.0174, 0.5241, 0.9627], ["Nb", 0.6836, 0.1358, 0.932], ["O", 0.1164, 0.6689, 0.7017], ["O", 0.4702, 0.1899, 0.8187], ["Dy", 0.4976, 0.3709, 0.9292], ["Nb", 0.3327, 0.997, 0.9337], ["O", 0.7687, 0.8743, 0.7122], ["O", 0.3221, 0.6587, 0.9647], ["O", 0.1611, 0.448, 0.8536], ["O", 0.3156, 0.0567, 0.697], ["O", 0.3292, 0.1621, 0.9625], ["O", 0.8294, 0.9589, 0.804], ["O", 0.6697, 0.3393, 0.9617], ["O", 0.7159, 0.4155, 0.7846], ["O", 0.2882, 0.7231, 0.7467], ["O", 0.289, 0.6669, 0.8139], ["O", 0.5303, 0.937, 0.6998], ["O", 0.3308, 0.8361, 0.9142], ["O", 0.3315, 0.1566, 0.6457], ["O", 0.5033, 0.1507, 0.9165], ["O", 0.8408, 0.6112, 0.7029], ["O", 0.3327, 0.9645, 0.7713], ["O", 0.484, 0.4904, 0.6452], ["Nb", 0.002, 0.6792, 0.6704], ["O", 0.8828, 0.8178, 0.8868], ["O", 0.3366, 0.638, 0.6477], ["Nb", 0.0094, 0.0322, 0.8264], ["O", 0.0362, 0.6904, 0.9137], ["O", 0.1503, 0.1776, 0.855], ["O", 0.1593, 0.3081, 0.9635], ["Dy", 0.6927, 0.357, 0.8323], ["Nb", 0.4996, 0.1536, 0.6727], ["O", 0.0048, 0.9997, 0.963], ["O", 0.8685, 0.0293, 0.8566], ["O", 0.6624, 0.8391, 0.6475], ["Nb", 0.1011, 0.4381, 0.8122], ["O", 0.6701, 0.8331, 0.9638], ["O", 0.4292, 0.5561, 0.8746], ["O", 0.845, 0.6742, 0.9636], ["O", 0.4898, 0.6367, 0.6989], ["O", 0.9863, 0.5825, 0.7553], ["Dy", 0.9798, 0.2942, 0.6791], ["O", 0.0302, 0.0151, 0.6453], ["Nb", 0.1397, 0.1702, 0.9338], ["O", 0.8516, 0.5601, 0.8646], ["O", 0.9922, 0.8463, 0.8317], ["O", 0.1899, 0.468, 0.7016], ["O", 0.8278, 0.1674, 0.6465]]}, "definitions": "The barrier for holes is the channel's valence edge less the insulator's, and that for electrons is the insulator's conduction edge less the channel's. By our own rule, the glass's valence edge passes over one filled level for every 20 anions, which in oxides usually puts it 0.2 to 0.7 eV under the highest, and with nitrogen can put it further. Its conduction edge passes over up to as many empty levels that are spread over fewer than ten atoms.", "run_times": ["r²SCAN and HSE06 on the channel's crystal in our DFT code (8 atoms): 8 s on 16 vCPUs (Intel Xeon).", "melt, quench and vibrations of the glass with PET-MAD, 6 runs (99 atoms): 1,529 to 1,780 s each on 4 vCPUs (AMD EPYC).", "r²SCAN relaxation of the glass in our DFT code, 6 runs (99 atoms): 375 to 943 s each on 16 vCPUs (Intel Xeon).", "levels of the glass in our DFT code, once with HSE06 and twice with dielectric-dependent PBE0, 6 runs (99 atoms): 357 to 596 s each on 16 vCPUs (Intel Xeon).", "melt and quench of the insulator on the channel with PET-MAD, 10 runs (273 atoms): 925 to 1,387 s each on 16 vCPUs (AMD EPYC, Intel Xeon).", "r²SCAN relaxation of the stack in our DFT code, 10 runs (369 atoms): 254 to 592 s each on 16 vCPUs (Intel Xeon)."]}